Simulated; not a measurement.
{"formula": "Mg8PtAu2", "space_group": "C2/m", "property": "electric field gradients and quadrupole couplings", "method": {"name": "r²SCAN", "program": "dft", "known_error": "These runs use's own PAW data, which differ from the ground state's."}, "notes": ["The gradients are for atoms at rest. Vzz is the tensor's principal value of largest size. A coupling is the size of eQVzz/h, for the isotope's tabulated quadrupole moment Q (Stone, IAEA, INDC(NDS)-0833, 2021). A site's number counts its element's sites in the structure's order.", "Spin–orbit coupling is left out, which can move the gradients at and beside Pt and Au. In our tests it moved some heavy elements' by next to nothing, and Bi's in Bi₂Se₃ by over half.", "We haven't compared a gradient at Pt with measurement, so the known error doesn't cover it."], "caution": "Some of these results are doubtful; see the notes after them.", "values": {"sites": {"Mg1": {"Vzz_1e21_V_per_m2": 2.63, "asymmetry": 0.45, "isotope": "25Mg", "quadrupole_coupling_size_MHz": 12.6, "highest_NQR_line_MHz": 3.65}, "Mg2": {"Vzz_1e21_V_per_m2": -0.74, "asymmetry": 0.41, "isotope": "25Mg", "quadrupole_coupling_size_MHz": 3.55, "highest_NQR_line_MHz": 1.03}, "Mg3": {"Vzz_1e21_V_per_m2": -0.6, "asymmetry": 0.7, "isotope": "25Mg", "quadrupole_coupling_size_MHz": 2.88, "highest_NQR_line_MHz": 0.799}, "Mg4": {"Vzz_1e21_V_per_m2": 1.27, "asymmetry": 0.61, "isotope": "25Mg", "quadrupole_coupling_size_MHz": 6.11, "highest_NQR_line_MHz": 1.73}, "Pt": {"Vzz_1e21_V_per_m2": -6.98, "asymmetry": 0.29}, "Au": {"Vzz_1e21_V_per_m2": 8.97, "asymmetry": 0.83, "Vzz_axis": "towards a neighbouring Mg", "isotope": "197Au", "quadrupole_coupling_size_MHz": 119, "highest_NQR_line_MHz": 65.8}}}, "structure": {"cell": {"a": 15.325, "b": 4.571, "c": 6.531, "beta": 112.76}, "sites": [["Mg", "4i", 0.1026, 0, 0.4351], ["Mg", "4i", 0.163, 0, 0.9348], ["Mg", "4i", 0.3107, 0, 0.7329], ["Mg", "4i", 0.4785, 0, 0.2158], ["Pt", "2a", 0, 0, 0], ["Au", "4i", 0.3208, 0, 0.3216]], "relaxed_in": "r²SCAN", "starting_structure": "a calculated one from the Alexandria database"}, "ground_state": {"method": "r²SCAN", "program": "dft", "energy_above_hull_meV_per_atom": 26, "magnetic_order": "none"}, "notes_on_the_results": {"notes": ["At Au, a coarser mesh of k-points changes the gradient by 14%.", "By Löwdin's projections in the DFT code, Au's d orbitals hold 9.82 electrons, and dxy + dx²−y² − (dxz + dyz)/2 − dz² is −0.01, with z along the axis of Vzz. These counts move charge from anions to cations, so they compare only between sites with like neighbours, and to about 0.03 electron. A positive imbalance makes Vzz more positive, but uneven p orbitals, which aren't counted, often outweigh it.", "The gradient at Pt is what is left of large parts that cancel.", "The gradient at Au is less sure than the known error says. Those of linear gold(I) were 11 to 38% too small, and those of square-planar gold(III) up to 1.9 mm/s off, most of all where the measured one is near zero.", "At Mg1, Mg2, Mg3, Mg4 and Pt, a coarser mesh of k-points may change the gradient by up to a quarter, or by 0.04 × 10²¹ V/m² where it is small.", "Where the asymmetry is near 1, Vzz's sign and axis say little."]}, "run_times": {"this_property": ["r²SCAN single point with electric field gradients (11 atoms, 960 k-points): 3.1 min on 4 vCPUs (Intel Xeon).", "r²SCAN single point with electric field gradients on a coarser k-mesh as a check (11 atoms, 480 k-points): 97 s on 4 vCPUs (Intel Xeon).", "r²SCAN single point (11 atoms, 480 k-points): 13 s on 16 vCPUs (Intel Xeon).", "Together these used 23 vCPU-minutes."]}}